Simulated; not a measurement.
{"formula": "Hf2ZrAl", "space_group": "P4/mmm", "property": "orbital make-up of the electronic states", "method": {"name": "r²SCAN, with Löwdin's projections of the states", "program": "our DFT code", "known_error": "In our tests on 61 crystals, our DFT code and VASP agreed within 0.05 eV on a centre and 1 point on a share nine times in ten, but another choice of orbitals often changes a share by 10 to 60% of itself, and typically moves a centre by 0.1 eV, or by 0.3 for an early metal's d and 0.7 for a metal's p."}, "notes": ["Our DFT code projects the states on free atoms' orbitals, made orthogonal by Löwdin's method, and our own script averages over energy, so counts and shares are approximate.", "A shell's centre is the mean energy of the middle 80% of its filled states, over all its element's atoms, and its marks are the means around their 10% and 90% points. Its count includes its share of the bonds, so a formally empty shell has one too.", "Energies are from the Fermi level, and states are counted down to −17 eV. A shell may have gaps between its marks, so its centre is a mean and needn't be a level. Weight in a distant band can pull a mark far out, and the centre too.", "Densities of states are of both spins, and are converged to about 5%, except beside narrow peaks and in dips. Those at the Fermi level are averaged over about 0.1 eV, so beside a steep edge they take in its tail.", "The rest of the states lies in shells that aren't named, such as most elements' outer s, or in no orbital, as between the atoms. Most metals' empty p shells aren't projected on, so their neighbours' counts and shares take in part of that weight.", "These states are calculated without spin–orbit coupling, which would split Hf 5d."], "values": {"filled_shells": {"Hf 5d": {"electrons_per_atom": 3.1, "centre_eV": -1.67, "lower_mark_eV": -4.0, "upper_mark_eV": -0.3}, "Zr 4d": {"electrons_per_atom": 3.2, "centre_eV": -1.66, "lower_mark_eV": -3.9, "upper_mark_eV": -0.3}, "Al 3p": {"electrons_per_atom": 2.4, "centre_eV": -2.51, "lower_mark_eV": -4.6, "upper_mark_eV": -1.0}}, "states_at_the_fermi_level_per_eV_per_atom": 0.77, "mean_states_per_eV_per_atom_in_ranges_from_the_fermi_level": {"−1.5 to 0 eV": 0.84, "−0.3 to 0 eV": 0.85, "0 to 0.3 eV": 0.56, "0 to 1.5 eV": 0.84}, "shares_at_the_fermi_level_percent": {"Hf 5d": 51, "Zr 4d": 31, "Al 3p": 7, "the rest": 11}, "states_at_the_fermi_level_per_eV_per_atom_of_its_element": {"Hf 5d": 0.79, "Zr 4d": 0.95, "Al 3p": 0.22}}, "structure": {"cell": {"a": 4.339, "c": 4.342}, "sites": [["Hf", "2e", 0, 0.5, 0.5], ["Zr", "1a", 0, 0, 0], ["Al", "1c", 0.5, 0.5, 0]], "relaxed_in": "r²SCAN", "starting_structure": "a calculated one from the Alexandria database"}, "ground_state": {"method": "r²SCAN", "program": "our DFT code", "energy_above_hull_meV_per_atom": 31, "magnetic_order": "none"}, "notes_on_the_results": {"notes": ["Within 1.5 eV of the Fermi level the density of states, per eV and atom and averaged over about 0.1 eV, is highest (1.51) at +0.85 eV. It stays above half of that from +0.33 to +1.13 eV. Within 1.5 eV of the Fermi level it is lowest (0.088) at +1.45 eV."]}, "run_times": {"this_property": ["Our DFT code, r²SCAN single point with density of states (4 atoms, 8×8×8 k-mesh, 15×15×15 k-mesh for the density of states): 20 s on 4 vCPUs (AMD EPYC)."]}}